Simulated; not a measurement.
{"material": "amorphous SiO₂/largely crystalline HfO₂ with an oxide layer of 75% Lu and 25% Al", "family": "dipole layers between amorphous silica and largely crystalline hafnia", "design": {"dopant": "Al", "codopant": "Lu", "share": 75}, "added_cations_1e14_per_cm2": {"Al": 1.81, "Lu": 5.44}, "method": "Learned potentials made this structure. NEP89 quenched the two films, and PET-MAD relaxed them, and then, with every mass set to 25 u, melted the middle of the stack at 5000 K, held it at 3200 K for 4.5 ps, cooled it to 1400 K in 9 ps and then to 100 K, and relaxed it. r²SCAN at 500 eV (PAW, Γ point, dipole correction) then relaxed it for up to 12 steps, towards 0.12 eV/Å. Atoms tagged 0 stayed where the potentials put them, and those tagged 2 moved as one body. The undoped stacks' and crystalline oxides' values were calculated beforehand in the DFT code, with the same PAW files. A threshold shift is the vacuum step of a blank, which is the same stack with a layer of HfO₂, less this stack's.", "check_against_measurements": "This method missed its check: for six elements, differences between mean shifts were 0.32 V off, where 0.25 was allowed and predicting no change gives 0.44. That supports a large change's direction, and not its size. The other quantities are unchecked. Measured with Al alone, in other stacks: +40 mV for each 10¹⁴/cm² (Suarez-Segovia et al., IEEE Electron Device Letters), and +0.12 V for 0.56 nm of its oxide (Zheng et al., IEEE Transactions on Electron Devices, 2022). No measured shift was compared for Lu.", "limits": "There is no silicon channel, gate metal or fixed charge, and the layer was put at the interface by hand. The potentials have no explicit long-range electrostatics. PET-MAD's energies favour large dipoles more than r²SCAN's do, so it probably exaggerates differences between layers. The slab's free faces can set its gap. The melt's height is fixed by an assumed volume for each oxide, which the added thickness mostly repeats.", "note": "This is one small glass. Its step scatters from glass to glass by 0.6 to 1.2 V, depending on the layer, so only the mean of many is a prediction. A state's shares are as the DFT code divides it among the atoms, and another division would give other shares.", "zero_of_the_shifts": "The blank only adds HfO₂ to HfO₂, which should shift nothing, yet its vacuum step lies 0.26 ± 0.05 V from that of the stack with no layer, for an unknown cause. So the zero of these shifts is unsure by about that much, and those from the blank were mostly more negative than the measured ones. This layer's mean shift is negative from the blank and positive from the stack with no layer, so the calculation doesn't show which way it moves a threshold.", "threshold_shift_of_all_cells_V": {"mean": -0.116, "standard_error": 0.075, "cells": 128, "mean_from_the_stack_with_no_layer": 0.149}, "r2SCAN": {"vacuum_step_hafnia_less_silica_eV": -0.147, "slab_gap_eV": 3.903, "highest_filled_state_shares": {"O": 0.95, "Si": 0.0, "Hf": 0.05, "Al": 0.0, "Lu": 0.0}, "lowest_empty_state_shares": {"O": 0.69, "Si": 0.22, "Hf": 0.02, "Al": 0.03, "Lu": 0.04}, "threshold_shift_V": -1.471, "largest_force_left_eV_per_angstrom": 0.11, "dopants": {"Al": {"effective_coordination_number": 3.88, "oxygen_bond_angstrom": 1.792, "share_of_its_oxygens_on_Si": 0.38, "share_of_its_oxygens_on_Hf": 0.75}, "Lu": {"effective_coordination_number": 5.19, "oxygen_bond_angstrom": 2.19, "share_of_its_oxygens_on_Si": 0.43, "share_of_its_oxygens_on_Hf": 0.61}}, "Si_O_Si_bridges": 42, "oxygens_on_one_Si": 12, "O_O_bonds": 0}, "structure_from_the_learned_potentials": {"cell_angstrom": [10.5, 10.5, 29.0], "elements": "O O O O Si O Si O O O O O Si O O Si Si Si O Si Si O O O Si O Si O O Si O O O Si O O O O O Si Si O O Si O O O O O Si Si O O O O O O Si Si O Si O O O Si Si O O Si O O Si O O Hf Hf O O O O O O O O O Hf Hf O Hf O Hf Hf Hf Hf O O Hf O Hf O O O O O O O O Hf Hf O Hf Hf Hf O O O Hf O O O O O O Hf O Hf O O O O O O Hf Hf O O O Hf O O O O Hf Hf O Al Al Lu O O Lu O O Lu O O O O O Lu Lu O Lu O", "tags": "10110000110111101011100100001110110111110001000101110100000011100101001011211212112221121211122221221211121222221122222121121111121221211112221211111111111111111111", "positions_angstrom": [[3.501, 8.952, 9.414], [8.443, 6.073, 7.884], [6.009, 4.658, 12.018], [7.693, 2.008, 11.648], [9.724, 2.888, 8.365], [2.887, 0.908, 8.07], [4.263, 3.494, 7.037], [10.034, 6.24, 5.874], [2.121, 0.495, 10.612], [7.624, 3.245, 13.998], [4.219, 4.968, 6.371], [9.687, 6.412, 10.626], [4.817, 2.39, 9.713], [4.346, 2.906, 11.154], [3.362, 4.905, 12.435], [7.697, 0.242, 5.895], [2.686, 8.662, 13.736], [8.454, 5.959, 6.251], [9.757, 1.42, 15.499], [2.527, 6.243, 12.11], [4.538, 3.834, 12.443], [3.634, 6.554, 8.232], [2.22, 6.694, 6.068], [10.252, 0.512, 12.125], [1.938, 1.7, 6.983], [7.77, 4.581, 5.66], [6.352, 8.117, 6.154], [4.83, 7.526, 6.01], [6.735, 7.208, 12.253], [7.607, 1.47, 10.075], [7.458, 5.405, 10.153], [3.028, 2.708, 6.281], [8.888, 8.686, 8.917], [8.939, 5.605, 9.388], [8.655, 2.882, 7.178], [9.063, 1.877, 9.468], [5.14, 6.795, 10.272], [2.564, 6.706, 10.558], [4.596, 0.787, 9.795], [0.199, 0.196, 16.1], [7.491, 9.409, 8.538], [9.236, 10.458, 5.451], [0.541, 7.594, 7.969], [0.953, 10.193, 11.474], [6.641, 9.567, 5.422], [3.904, 3.24, 8.63], [10.012, 4.357, 9.0], [7.212, 10.37, 9.903], [6.643, 8.289, 7.737], [3.724, 7.325, 9.629], [6.353, 6.156, 11.14], [1.701, 9.408, 12.668], [7.672, 0.173, 7.529], [0.551, 9.101, 10.297], [0.144, 10.117, 7.736], [0.609, 8.67, 5.568], [5.844, 3.1, 6.866], [0.024, 8.908, 8.817], [0.727, 7.261, 6.368], [7.322, 1.73, 5.343], [9.861, 6.077, 12.26], [3.359, 7.388, 12.914], [8.487, 6.562, 16.384], [1.306, 0.767, 5.811], [0.179, 10.134, 6.106], [3.191, 0.08, 9.456], [0.671, 2.4, 7.784], [0.979, 5.979, 12.476], [3.73, 6.478, 6.635], [7.495, 7.1, 5.608], [6.435, 2.474, 9.502], [7.357, 3.101, 6.249], [8.41, 3.915, 16.464], [5.54, 1.785, 19.727], [7.528, 7.052, 23.229], [1.082, 3.652, 19.557], [10.446, 5.158, 15.245], [8.676, 1.802, 23.657], [5.29, 3.679, 17.816], [9.002, 3.553, 21.844], [7.971, 0.509, 18.481], [2.274, 8.59, 18.888], [3.426, 5.298, 23.655], [1.028, 3.549, 21.651], [0.989, 8.801, 23.61], [0.956, 0.028, 19.489], [8.835, 2.05, 17.475], [8.677, 8.8, 23.657], [6.433, 3.84, 19.513], [6.276, 3.554, 21.644], [1.344, 4.008, 15.983], [4.12, 1.706, 18.195], [0.953, 7.158, 19.467], [7.528, 3.552, 23.231], [3.432, 8.805, 23.653], [6.235, 8.803, 23.598], [4.868, 8.804, 22.124], [7.226, 5.628, 18.564], [10.119, 8.802, 22.135], [3.431, 1.802, 23.653], [4.538, 7.101, 17.836], [3.747, 3.552, 21.836], [0.135, 1.856, 20.008], [9.717, 9.381, 15.916], [2.708, 0.741, 19.174], [3.752, 7.052, 21.844], [8.303, 3.329, 18.958], [4.867, 1.804, 22.124], [7.531, 0.051, 23.23], [0.987, 1.803, 23.612], [10.119, 1.803, 22.136], [2.281, 3.55, 23.234], [6.405, 10.185, 19.407], [7.191, 1.564, 16.352], [9.0, 7.055, 21.839], [6.231, 5.303, 23.601], [2.281, 7.052, 23.235], [6.278, 7.05, 21.642], [1.03, 7.055, 21.65], [1.811, 2.813, 14.595], [3.751, 0.055, 21.837], [0.133, 6.677, 17.723], [2.872, 5.09, 16.472], [2.286, 0.052, 23.236], [7.03, 8.623, 18.087], [6.495, 6.949, 17.045], [0.079, 0.597, 17.699], [4.885, 10.223, 17.995], [4.256, 1.842, 16.217], [0.983, 5.306, 23.602], [4.94, 5.103, 20.002], [8.673, 5.305, 23.654], [4.865, 5.302, 22.126], [3.774, 5.178, 18.271], [6.235, 1.805, 23.597], [2.774, 3.259, 18.538], [10.201, 5.257, 19.896], [9.105, 5.204, 17.968], [10.374, 8.824, 20.007], [9.004, 0.052, 21.844], [1.03, 0.051, 21.655], [6.279, 0.051, 21.644], [8.36, 5.135, 14.816], [10.115, 5.305, 22.13], [2.229, 5.544, 19.483], [4.026, 8.681, 18.609], [7.558, 3.657, 12.291], [7.528, 9.904, 16.309], [6.299, 8.282, 15.547], [1.69, 0.159, 15.592], [0.02, 7.377, 15.578], [1.868, 8.01, 14.926], [4.984, 8.838, 20.067], [5.988, 8.729, 13.584], [0.157, 3.594, 17.7], [8.973, 4.692, 12.479], [3.978, 9.658, 13.945], [9.317, 6.864, 13.593], [7.386, 10.223, 14.016], [3.171, 1.266, 14.581], [8.782, 1.158, 13.534], [4.737, 2.965, 13.758], [5.97, 3.191, 15.653], [6.412, 5.384, 15.45]]}, "structure_after_r2SCAN": {"cell_angstrom": [10.5, 10.5, 29.0], "elements": "O O O O Si O Si O O O O O Si O O Si Si Si O Si Si O O O Si O Si O O Si O O O Si O O O O O Si Si O O Si O O O O O Si Si O O O O O O Si Si O Si O O O Si Si O O Si O O Si O O Hf Hf O O O O O O O O O Hf Hf O Hf O Hf Hf Hf Hf O O Hf O Hf O O O O O O O O Hf Hf O Hf Hf Hf O O O Hf O O O O O O Hf O Hf O O O O O O Hf Hf O O O Hf O O O O Hf Hf O Al Al Lu O O Lu O O Lu O O O O O Lu Lu O Lu O", "tags": "10110000110111101011100100001110110111110001000101110100000011100101001011211212112221121211122221221211121222221122222121121111121221211112221211111111111111111111", "positions_angstrom": [[3.596, 8.964, 9.368], [8.443, 6.073, 7.884], [6.125, 4.694, 11.927], [7.747, 2.031, 11.569], [9.724, 2.888, 8.365], [2.887, 0.908, 8.07], [4.263, 3.494, 7.037], [10.034, 6.24, 5.874], [2.212, 0.462, 10.636], [7.896, 3.275, 13.796], [4.219, 4.968, 6.371], [9.775, 6.505, 10.5], [4.864, 2.393, 9.674], [4.417, 2.929, 11.107], [3.496, 4.922, 12.417], [7.697, 0.242, 5.895], [2.882, 8.678, 13.643], [8.454, 5.959, 6.251], [10.303, 1.503, 15.215], [2.676, 6.26, 12.048], [4.687, 3.874, 12.366], [3.634, 6.554, 8.232], [2.22, 6.694, 6.068], [10.35, 0.513, 12.101], [1.938, 1.7, 6.983], [7.77, 4.581, 5.66], [6.352, 8.117, 6.154], [4.83, 7.526, 6.01], [6.954, 7.214, 12.075], [7.63, 1.458, 10.035], [7.561, 5.326, 10.115], [3.028, 2.708, 6.281], [8.889, 8.686, 8.906], [9.005, 5.622, 9.349], [8.655, 2.882, 7.178], [9.093, 1.836, 9.427], [5.258, 6.806, 10.171], [2.672, 6.703, 10.501], [4.643, 0.796, 9.76], [0.608, 0.164, 15.731], [7.491, 9.409, 8.538], [9.236, 10.458, 5.451], [0.541, 7.594, 7.969], [1.029, 10.161, 11.475], [6.641, 9.567, 5.422], [3.904, 3.24, 8.63], [10.012, 4.357, 9.0], [7.213, 10.36, 9.895], [6.643, 8.289, 7.737], [3.816, 7.349, 9.595], [6.46, 6.154, 11.037], [1.765, 9.281, 12.611], [7.672, 0.173, 7.529], [0.594, 9.111, 10.271], [0.144, 10.117, 7.736], [0.609, 8.67, 5.568], [5.844, 3.1, 6.866], [0.024, 8.908, 8.817], [0.727, 7.261, 6.368], [7.322, 1.73, 5.343], [10.018, 6.146, 12.111], [3.548, 7.41, 12.786], [8.89, 6.482, 16.176], [1.306, 0.767, 5.811], [0.179, 10.134, 6.106], [3.24, 0.08, 9.443], [0.671, 2.4, 7.784], [1.12, 6.009, 12.348], [3.73, 6.478, 6.635], [7.495, 7.1, 5.608], [6.476, 2.465, 9.423], [7.357, 3.101, 6.249], [8.898, 3.837, 16.197], [6.02, 1.6, 19.465], [8.08, 6.874, 22.9], [1.578, 3.486, 19.234], [10.836, 5.162, 14.925], [9.228, 1.625, 23.328], [5.791, 3.469, 17.542], [9.554, 3.376, 21.515], [8.355, 0.445, 18.075], [2.762, 8.412, 18.549], [3.977, 5.121, 23.325], [1.58, 3.372, 21.322], [1.541, 8.624, 23.28], [1.436, -0.148, 19.145], [9.339, 1.959, 17.142], [9.229, 8.623, 23.328], [6.938, 3.664, 19.22], [6.828, 3.377, 21.315], [1.719, 3.964, 15.618], [4.622, 1.514, 17.922], [1.464, 7.0, 19.148], [8.08, 3.374, 22.901], [3.983, 8.628, 23.324], [6.787, 8.626, 23.269], [5.419, 8.627, 21.795], [7.694, 5.47, 18.321], [10.671, 8.625, 21.806], [3.982, 1.625, 23.324], [4.985, 6.93, 17.589], [4.299, 3.374, 21.507], [0.65, 1.678, 19.671], [10.023, 9.433, 15.508], [3.21, 0.47, 18.766], [4.304, 6.875, 21.515], [8.821, 3.197, 18.658], [5.419, 1.626, 21.794], [8.083, -0.127, 22.901], [1.538, 1.626, 23.283], [10.671, 1.626, 21.807], [2.833, 3.373, 22.905], [6.932, 10.01, 19.141], [7.758, 1.491, 15.857], [9.552, 6.878, 21.51], [6.783, 5.125, 23.272], [2.833, 6.874, 22.906], [6.83, 6.873, 21.313], [1.582, 6.877, 21.321], [2.211, 2.784, 14.233], [4.303, -0.123, 21.508], [0.577, 6.568, 17.427], [3.349, 4.835, 16.197], [2.838, -0.126, 22.906], [7.568, 8.465, 17.874], [6.927, 6.825, 16.846], [0.547, 0.45, 17.357], [5.466, 10.052, 17.635], [4.706, 1.664, 15.945], [1.535, 5.129, 23.273], [5.452, 4.923, 19.686], [9.225, 5.127, 23.324], [5.416, 5.124, 21.797], [4.256, 4.984, 17.984], [6.787, 1.627, 23.268], [3.322, 3.058, 18.378], [10.706, 5.104, 19.587], [9.569, 5.089, 17.726], [10.871, 8.658, 19.676], [9.556, -0.126, 21.515], [1.581, -0.126, 21.326], [6.83, -0.126, 21.315], [8.718, 5.094, 14.614], [10.667, 5.128, 21.8], [2.707, 5.372, 19.144], [4.51, 8.554, 18.283], [7.732, 3.715, 12.113], [7.808, 9.815, 16.084], [6.602, 8.154, 15.367], [2.079, 0.056, 15.172], [0.309, 7.364, 15.364], [2.234, 7.935, 14.885], [5.464, 8.707, 19.737], [6.173, 8.673, 13.438], [0.666, 3.465, 17.372], [9.161, 4.743, 12.302], [4.2, 9.66, 13.682], [9.498, 6.919, 13.443], [7.52, 10.176, 13.816], [3.585, 1.25, 14.282], [8.879, 1.203, 13.527], [5.042, 2.973, 13.615], [6.349, 3.1, 15.426], [6.781, 5.291, 15.305]]}, "run_times": ["melt and quench of 2 cells with the learned potential PET-MAD, 64 runs (164 atoms): 2,341 to 5,345 s each on 4 vCPUs (AMD EPYC, Intel Xeon).", "r²SCAN relaxation, 128 runs (164 atoms): 129 to 1,800 s each on 16 vCPUs (AMD EPYC, Intel Xeon).", "HSE06 single point, 4 runs (164 atoms): 453 to 1,175 s each on 16 vCPUs (AMD EPYC, Intel Xeon)."]}